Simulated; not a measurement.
{"formula": "TiFe6Al", "space_group": "P4/mmm", "property": "Bader charges", "method": {"name": "r²SCAN, with Bader's analysis of the density", "program": "our DFT code", "known_error": "In our tests on over 100 crystals, our DFT code's and VASP's mean charges of an element differed by 0.01 e in the median, and by about 0.3 e at most, in perchlorates, where our DFT code's match a calculation with all the electrons."}, "notes": ["Sites are numbered by element in the order of the structure's list, and are given only where an element's atoms differ by 0.05 e or more.", "A Bader charge is not an oxidation state: in a salt it's usually smaller, and in an alloy it also counts how the atoms share the space.", "Our own script averages the atoms' charges, and gives any maximum of the density on a bond between two like atoms of a non-metal or metalloid to those atoms.", "Electrons between the atoms, as in an electride, count as an atom's unless the density has a maximum there.", "The remaining notes are on the crystal's structure and ground state.", "r²SCAN puts the magnetic metals Cr, Fe and Co too low in energy beside many of their compounds, so one that has been made can seem unstable, most of all where that element is among its competing phases.", "r²SCAN can give a metal moments that are too large, or that the real one lacks, and can choose the wrong order."], "values": {"mean_charges_e": {"Ti": 1.24, "Fe": -0.45, "Al": 1.46}, "charges_of_unlike_sites_e": {"Fe1": -0.51, "Fe2": -0.74, "Fe3": -0.36}, "mean_basin_volumes_Å3": {"Ti": 9.7, "Fe": 13.7, "Al": 7.2}}, "structure": {"cell": {"a": 3.543, "c": 7.876}, "sites": [["Ti", "1a", 0, 0, 0], ["Fe", "1c", 0.5, 0.5, 0], ["Fe", "1d", 0.5, 0.5, 0.5], ["Fe", "4i", 0, 0.5, 0.2586], ["Al", "1b", 0, 0, 0.5]], "relaxed_in": "r²SCAN", "starting_structure": "a guess, made by putting other elements into another crystal's structure, and relaxing or resizing it with learned potentials"}, "ground_state": {"method": "r²SCAN", "program": "our DFT code", "energy_above_hull_meV_per_atom": 69, "magnetic_order": "ferrimagnetic"}, "run_times": {"this_property": ["Our DFT code, r²SCAN single point with Bader charges (8 atoms, 968 k-points, spin-polarised): 60 s on 4 vCPUs (AMD EPYC)."]}}